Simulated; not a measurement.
{"formula": "K2MnNp2Se6", "space_group": "C2/m", "property": "Bader charges", "method": {"name": "r²SCAN+rVV10, with Bader's analysis of the density", "program": "our DFT code", "known_error": "In our tests on over 100 crystals, our DFT code's and VASP's mean charges of an element differed by 0.01 e in the median, and by about 0.3 e at most, in perchlorates, where our DFT code's match a calculation with all the electrons."}, "notes": ["A Bader charge is not an oxidation state: in a salt it's usually smaller, and in an alloy it also counts how the atoms share the space.", "Our own script averages the atoms' charges, and gives any maximum of the density on a bond between two like atoms of a non-metal or metalloid to those atoms.", "The values leave out spin–orbit coupling.", "The remaining notes are on the crystal's structure and ground state.", "A partly filled 5f shell has several states in r²SCAN, and a calculation can end in one that is up to 0.1 eV per atom above the lowest, with another gap and another ranking of the magnetic orders.", "The ground state's moments on neptunium are the spins alone, without the orbital moments that spin–orbit coupling brings. The real moments on neptunium, and their order, may be quite different, or they may vanish.", "r²SCAN puts the filled 5f levels of neptunium too high and the empty ones too low, so the real gap may be much wider than r²SCAN's.", "r²SCAN+rVV10 can choose the wrong magnetic order, or give one to a crystal that really has none."], "structure": {"cell": {"a": 7.055, "b": 12.205, "c": 8.045, "beta": 106.91}, "sites": [["K", "4g", 0, 0.1661, 0], ["Mn", "2c", 0, 0, 0.5], ["Np", "4h", 0, 0.3337, 0.5], ["Se", "4i", 0.2588, 0, 0.3011], ["Se", "8j", 0.2313, 0.1646, 0.701]], "relaxed_in": "r²SCAN+rVV10", "starting_structure": "a calculated one from the Alexandria database"}, "values": {"mean_charges_e": {"K": 0.81, "Mn": 1.2, "Np": 1.92, "Se": -1.11}, "mean_basin_volumes_Å3": {"K": 22.2, "Mn": 13.3, "Np": 20.2, "Se": 37.5}}, "ground_state": {"method": "r²SCAN+rVV10", "program": "our DFT code", "energy_above_hull_meV_per_atom": 40, "magnetic_order": "antiferromagnetic"}, "notes_on_the_results": {"notes": ["The basins leave out 3% of the cell, where the density is under 0.001 electrons per bohr³."]}, "run_times": {"this_property": ["Our DFT code, r²SCAN+rVV10 single point with Bader charges (22 atoms, 72 k-points, spin-polarised): 3.3 min on 16 vCPUs (Intel Xeon)."]}}